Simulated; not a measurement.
{"formula": "Na2CuF4", "space_group": "P2_1/c", "property": "surface energy and band edges", "of": {"face": "(0 1 0)", "termination": "F, with Na at 0.09 Å beneath it as cut"}, "method": {"name": "r²SCAN on a slab, with HSE06 for the band edges that are marked so", "program": "dft", "known_error": "Magnets with a gap are untested, and on ten faces of other crystals ionisation energies were on average 0.8 eV too low in r²SCAN and 0.4 eV off in HSE06, and up to 1.7 and 1.1 too low."}, "notes": ["The slab was started in the crystal's magnetic order, and no other was tried at the face.", "The moments are sizes, for each element's outermost atoms, however deep those lie. Each is within a sphere whose radius is about 0.4 of its atom's shortest bond, so a change in that bond at the face changes the value by that alone.", "The cut breaks 32.8 Na–F (2.27 to 2.61 Å) bonds per nm², for the two new faces together.", "The slab's atoms weren't shaken in DFT, so any distortion that orders the orbitals at the face may have been missed. In our tests with a U on six faces whose ions have a choice of orbitals, shaking lowered two surface energies, by 12 and 23%.", "The slab is bare and stoichiometric. A learned potential (PET-OMat) chose its cut and starting positions, from which r²SCAN relaxed it, with its middle held. A reconstruction may have been missed.", "The remaining notes are on the crystal's structure and ground state.", "r²SCAN can choose the wrong magnetic order, or give one to a crystal that really has none."], "caution": "The crystal's structure or ground state is in some doubt; see the notes after the results.", "structure": {"cell": {"a": 3.271, "b": 9.197, "c": 5.592, "beta": 92.47}, "sites": [["Na", "4e", 0.4847, 0.1825, 0.5828], ["Cu", "2a", 0, 0, 0], ["F", "4e", 0.0103, 0.6918, 0.6254], ["F", "4e", 0.4243, 0.0503, 0.2354]], "relaxed_in": "r²SCAN", "starting_structure": "a measured one from the Crystallography Open Database", "slab": {"atoms": 42, "thickness_A": 27.6, "surface_cell": {"a": 3.27, "b": 5.59, "gamma": 92.5}}}, "values": {"surface_energy_J_per_m2": 0.56, "ionisation_energy_eV": 5.37, "electron_affinity_eV": 3.66, "ionisation_energy_hse06_eV": 7.3, "electron_affinity_hse06_eV": 2.34, "gap_at_face_eV": 1.72, "tensile_surface_stress_averaged_over_directions_N_per_m": -0.2, "outer_atoms_move_out_from_slab_middle_A": {"F": -0.05}, "moment_within_spheres_of_topmost_atoms_μB": {"Cu": 0.76}, "their_moment_within_spheres_in_the_crystal_μB": {"Cu": 0.77}}, "ground_state": {"method": "r²SCAN", "program": "dft", "energy_above_hull_meV_per_atom": 0, "magnetic_order": "ferromagnetic", "kind_of_order_is_decided_in_this_method": false}, "notes_on_the_results": {"notes": ["The remaining notes are on the crystal's structure and ground state.", "Learned potentials relaxed some other structures of this formula and put them higher, and DFT didn't calculate them, so one may still be lower.", "The magnetic order is undecided, since the lowest states are too close to rank with confidence.", "The gap depends on the order: in r²SCAN and on the same k-points, another state, with opposed spins and no net moment, has a gap that is 0.11 eV wider.", "Without a U, the gap in r²SCAN of a compound with moments on an open d shell can be several times too narrow."]}, "run_times": {"this_property": ["The learned potential PET-OMat, first guess at the structure, which DFT may not use (14 atoms): 16 s on 4 vCPUs (AMD EPYC).", "The learned potential PET-OMat, screening and relaxations of candidate slabs, 3 runs (at most 96 atoms): from 42 s (1 face) to 3.8 min (14 faces) on 16 vCPUs (AMD EPYC), summing to 5.2 min.", "r²SCAN relaxation in a fixed cell, 6 runs (spin-polarised, cell with vacuum): from 22 s (28 atoms, 15 k-points, 4 steps) to 70 s (112 atoms, 4 k-points, 4 steps) on 16 vCPUs (AMD EPYC), summing to 4.2 min.", "r²SCAN single point, 8 runs (spin-polarised, cell with vacuum): from 17 s (70 atoms, 4 k-points) to 89 s (84 atoms, 12 k-points) on 16 vCPUs (AMD EPYC), summing to 5.5 min.", "r²SCAN single point, 4 runs (spin-polarised): from 14 s (14 atoms, 108 k-points) to 37 s (28 atoms, 12 k-points, cell with vacuum) on 4 vCPUs (AMD EPYC), summing to 89 s.", "r²SCAN single point with band energies, 3 runs (spin-polarised, cell with vacuum): from 1.8 min (42 atoms, 28 k-points, bands at 53 k-points) to 2.5 min (112 atoms, 9 k-points, bands at 14 k-points) on 16 vCPUs (AMD EPYC), summing to 6.8 min.", "r²SCAN single point with band energies (14 atoms, 48 k-points, bands at 1 k-point, spin-polarised): 16 s on 4 vCPUs (AMD EPYC).", "HSE06 single point with band energies (14 atoms, 48 k-points, bands at 3 k-points, spin-polarised): 28 s on 16 vCPUs (AMD EPYC).", "HSE06 single point, 3 runs (spin-polarised, cell with vacuum): from 64 s (56 atoms, 4 k-points) to 2.6 min (70 atoms, 4 k-points) on 16 vCPUs (AMD EPYC), summing to 5.1 min.", "Together these used 7.4 vCPU-hours.", "These runs were for 3 cuts of its faces together."]}}